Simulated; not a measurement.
{"formula": "Ra2SrNpO6", "space_group": "P2_1/c", "property": "relaxed structure and formation energy", "method": {"name": "r²SCAN", "program": "dft", "known_error": "On compounds of Pa to Cm in our tests, with or without rVV10, it missed over 50 measured formation enthalpies by 0.07 to 0.08 eV per atom and 147 volumes by 2.2% on average."}, "notes": ["DFT took every step of the relaxation. No distortion of lower symmetry was looked for, except any that an order of spins or orbitals brings, so the crystal may be unstable against one.", "The values with spin–orbit coupling rest on a further run, with no atom moved and the spins started along c. All the others leave it out. With Pa to Cm we haven't tested the coupling's effect on the formation energy against measurement, and it can differ much between functionals and between programs.", "The hull is built from a list of measured and predicted phases of these elements, in the same method. Most of those were relaxed by a learned potential and then loosely by DFT, which in a few left the potential's cell as it was.", "In our tests the cohesive energies of Th to Cm missed by up to 1 eV per atom.", "A label such as O1 counts that element's sites, in the structure's order.", "Through its 9 O, Ra shares faces with 1 Sr and 1 Np, edges with 6 Ra, 3 Sr and 3 Np, and corners with 6 Ra. Through its 6 O, Sr shares faces with 2 Ra, edges with 6 Ra, and corners with 6 Np. Through its 6 O, Np shares faces with 2 Ra, edges with 6 Ra, and corners with 6 Sr.", "The formation energy is relative to bcc Ra, fcc Sr (ferromagnetic in r²SCAN, unlike the real metal; the moments lower that metal by about 8 meV per Sr atom), α-Np and O₂ molecules.", "Our list of phases has no other structure of this formula, so none was compared.", "Nearly all the compounds of Ra from which the hull is built are copies of like elements' compounds, so a missing competing phase is likelier than usual.", "A partly filled 5f shell has several states in r²SCAN, and a calculation can end in one that is up to 0.1 eV per atom above the lowest, with another gap and another ranking of the magnetic orders.", "The moments on neptunium are the spins alone, without the orbital moment, which opposes the spin and is usually as large or larger. The real moments on neptunium, and their order, may be quite different, or they may vanish.", "Radium and neptunium have no stable isotopes, so this crystal is radioactive.", "Its gap is called direct or indirect in the zone of the magnetic cell, which is twice as large as the crystal's primitive cell and folds its bands. r²SCAN puts the filled 5f levels of neptunium too high and the empty ones too low, so the real gap may be much wider than r²SCAN's, as it was by 1.5 to 2 eV in our tests of three dioxides.", "With spin–orbit coupling a gap in r²SCAN is usually too narrow, so it needn't be nearer the real one than the gap without.", "r²SCAN can choose the wrong magnetic order, or give one to a crystal that really has none."], "caution": "Some of these results are doubtful; see the notes after them.", "structure": {"cell": {"a": 6.356, "b": 6.294, "c": 10.905, "beta": 125.26}, "sites": [["Ra", "4e", 0.2559, 0.0145, 0.7508], ["Sr", "2a", 0, 0, 0], ["Np", "2d", 0.5, 0, 0.5], ["O", "4e", 0.2046, 0.0107, 0.2729], ["O", "4e", 0.2909, 0.7114, 0.0358], ["O", "4e", 0.3312, 0.2505, 0.0386]], "relaxed_in": "r²SCAN", "before_relaxation": {"source": "a guess, made by putting other elements into another crystal's structure, with its cell estimated from like compounds, by learned potentials and a fit to DFT's volumes", "space_group": "P2_1/c", "cell": {"a": 6.399, "b": 6.378, "c": 10.739, "beta": 125.17}, "sites": [["Ra", "4e", 0.2579, 0.033, 0.7494], ["Sr", "2a", 0, 0, 0], ["Np", "2d", 0.5, 0, 0.5], ["O", "4e", 0.1873, 0.0294, 0.2743], ["O", "4e", 0.2807, 0.6929, 0.0426], ["O", "4e", 0.3613, 0.2374, 0.0512]]}}, "values": {"formation_energy_eV_per_atom": -3.197, "energy_above_hull_meV_per_atom": 0, "cohesive_energy_eV_per_atom": 5.81, "band_gap_eV": 2.3, "gap_is_direct": true, "least_direct_gap_eV": 2.3, "density_g_per_cm3": 8.14, "volume_Å3_per_atom": 17.81, "magnetic_order": "antiferromagnetic", "kind_of_order_is_decided_in_this_method": false, "net_moment_μB_per_formula_unit": 0.0, "formation_energy_with_spin_orbit_eV_per_atom": -3.226, "band_gap_with_spin_orbit_eV": 1.93, "dimensions_of_bonding": 3, "is_polar": false, "nearest_neighbours_Å": {"Np–O": 2.07, "Sr–O": 2.46, "Ra–O": 2.79}, "neighbours": {"Ra": "9 O at 2.79 to 3.34 Å [3 more O at 3.54 to 3.61 Å]", "Sr": "6 O (4 at 2.46 and 2 at 2.47 Å) [SrO₆ octahedron]", "Np": "6 O (4 at 2.07 and 2 at 2.08 Å) [NpO₆ octahedron]", "O1": "1 Np at 2.07 Å, 1 Sr at 2.47 Å and 3 Ra (1 at 2.79, 1 at 3.03 and 1 at 3.34 Å)", "O2": "1 Np at 2.07 Å, 1 Sr at 2.46 Å and 3 Ra (1 at 2.86, 1 at 2.99 and 1 at 3.29 Å)", "O3": "1 Np at 2.08 Å, 1 Sr at 2.46 Å and 3 Ra (1 at 2.83, 1 at 3.01 and 1 at 3.25 Å)"}, "shortest_distances_of_other_pairs_Å": {"Ra–Np": 3.78, "Ra–Sr": 3.78}, "lowest_mixture_of_other_formulas": [{"formula": "Ra3NpO6", "space_group": "C2/m", "share_of_atoms": 0.667, "formation_energy_eV_per_atom": -3.075, "structure_is_by_analogy": true}, {"formula": "Sr3NpO6", "space_group": "R-3", "share_of_atoms": 0.333, "formation_energy_eV_per_atom": -3.258, "structure_is_from": "Alexandria"}], "energy_above_that_mixture_meV_per_atom": -60}, "notes_on_the_results": {"notes": ["The lowest orders that were compared lie within 1 meV per magnetic atom of each other, so in this method the crystal would order only below about 10 K, if at all, unless other pairs of spins couple more strongly.", "The relaxed crystal is itself among the listed phases, one built by analogy with a form of Ba₂SrUO₆.", "The magnetic order is undecided, since the lowest states are too close to rank with confidence.", "Its band edges weren't searched for again with spin–orbit coupling, so its gap with that may be too wide."]}, "run_times": {"relaxation_and_ground_state": ["r²SCAN single point, 5 runs (20 atoms): from 28 s (24 k-points, light settings) to 2.0 min (36 k-points, spin-polarised) on 4 vCPUs (Intel Xeon), summing to 5.9 min.", "r²SCAN single point, 18 runs (spin-polarised): from 16 s (20 atoms, 24 k-points, light settings) to 3.5 min (40 atoms, 12 k-points, light settings) on 16 vCPUs, summing to 22 min.", "r²SCAN relaxation (20 atoms, 36 k-points, spin-polarised, 7 steps): 2.5 min on 16 vCPUs (Intel Xeon).", "r²SCAN single point with band energies, 3 runs (40 atoms, spin-polarised): from 67 s (12 k-points, bands at 12 k-points) to 2.9 min (54 k-points, bands at 47 k-points) on 16 vCPUs (Intel Xeon), summing to 6.6 min.", "r²SCAN+SOC single point with band energies (40 atoms, 12 k-points, bands at 12 k-points): 17 min on 16 vCPUs (Intel Xeon).", "Together these used 13 vCPU-hours."]}}